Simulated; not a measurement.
{"formula": "ScZrPtCu", "space_group": "F-43m", "property": "orbital make-up of the electronic states", "method": {"name": "r²SCAN, with Löwdin's projections of the states", "program": "our DFT code", "known_error": "In our tests on 61 crystals, our DFT code and VASP agreed within 0.05 eV on a centre and 1 point on a share nine times in ten, but another choice of orbitals often changes a share by 10 to 60% of itself, and typically moves a centre by 0.1 eV, or by 0.3 for an early metal's d and 0.7 for a metal's p."}, "notes": ["Our DFT code projects the states on free atoms' orbitals, made orthogonal by Löwdin's method, and our own script averages over energy, so counts and shares are approximate.", "A shell's centre is the mean energy of the middle 80% of its filled states, over all its element's atoms, and its marks are the means around their 10% and 90% points. Its count includes its share of the bonds, so a formally empty shell has one too.", "Energies are from the Fermi level, and states are counted down to −12 eV, or −17 for Sc 3d and Zr 4d. A shell may have gaps between its marks, so its centre is a mean and needn't be a level. Weight in a distant band can pull a mark far out, and the centre too.", "Densities of states are of both spins, and are converged to about 5%, except beside narrow peaks and in dips. Those at the Fermi level are averaged over about 0.1 eV, so beside a steep edge they take in its tail.", "The rest of the states lies in shells that aren't named, such as most elements' outer s, or in no orbital, as between the atoms. Most metals' empty p shells aren't projected on, so their neighbours' counts and shares take in part of that weight.", "The d shell of Sc is wide enough to take in part of the neighbours' states, so its weight in the filled states and at the Fermi level can be too high.", "These states are calculated without spin–orbit coupling, which would split Pt 5d."], "structure": {"cell": {"a": 6.568}, "sites": [["Sc", "4a", 0, 0, 0], ["Zr", "4b", 0.5, 0.5, 0.5], ["Pt", "4c", 0.25, 0.25, 0.25], ["Cu", "4d", 0.75, 0.75, 0.75]], "relaxed_in": "r²SCAN", "starting_structure": "a calculated one from the Open Quantum Materials Database"}, "values": {"filled_shells": {"Sc 3d": {"electrons_per_atom": 1.8, "centre_eV": -2.61, "lower_mark_eV": -5.0, "upper_mark_eV": -0.3}, "Zr 4d": {"electrons_per_atom": 3.2, "centre_eV": -2.57, "lower_mark_eV": -5.1, "upper_mark_eV": -0.3}, "Pt 5d": {"electrons_per_atom": 8.9, "centre_eV": -4.18, "lower_mark_eV": -4.9, "upper_mark_eV": -2.7}, "Cu 3d": {"electrons_per_atom": 9.7, "centre_eV": -3.28, "lower_mark_eV": -4.1, "upper_mark_eV": -2.6}}, "states_at_the_fermi_level_per_eV_per_atom": 0.78, "mean_states_per_eV_per_atom_in_ranges_from_the_fermi_level": {"−1.5 to 0 eV": 0.6, "−0.3 to 0 eV": 0.69, "0 to 0.3 eV": 0.71, "0 to 1.5 eV": 1.08}, "shares_at_the_fermi_level_percent": {"Zr 4d": 41, "Sc 3d": 24, "Pt 5d": 8, "Cu 3d": 5, "the rest": 23}, "states_at_the_fermi_level_per_eV_per_atom_of_its_element": {"Sc 3d": 0.75, "Zr 4d": 1.27, "Pt 5d": 0.25, "Cu 3d": 0.14}}, "ground_state": {"method": "r²SCAN", "program": "our DFT code", "energy_above_hull_meV_per_atom": 66, "magnetic_order": "none"}, "notes_on_the_results": {"notes": ["Within 1.5 eV of the Fermi level the density of states, per eV and atom and averaged over about 0.1 eV, is highest (1.54) at +0.95 eV. Within 1.5 eV of the Fermi level it is lowest (0.42) at the lower end of that range."]}, "run_times": {"this_property": ["Our DFT code, r²SCAN single point with density of states (4 atoms, 9×9×9 k-mesh, 17×17×17 k-mesh for the density of states): 17 s on 4 vCPUs (AMD EPYC)."]}}